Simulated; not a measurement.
{"formula": "V2PtGe", "space_group": "P4/mmm", "property": "relaxed structure and formation energy", "method": {"name": "r²SCAN", "program": "dft", "known_error": "On magnetic metals in our tests, it missed measured formation enthalpies by 0.08 eV per atom and volumes by 2% on average. Its competing phases and elements may have used any of our builds. Put on one zero, their energies agreed within 0.13 meV per atom in nine of ten, but about one magnetic run in fifty ended in another state."}, "notes": ["A learned potential took the relaxation's first steps, and DFT finished it. No distortion of lower symmetry was looked for, except any that an order of spins or orbitals brings, so the crystal may be unstable against one.", "In our tests the cohesive energies of 22 transition metals missed by 0.4 eV per atom on average, and a compound carries its elements' errors in proportion.", "The states at the Fermi level are averaged over about 0.1 eV.", "The formation energy is relative to bcc V, fcc Pt and diamond Ge.", "Our list of phases has no other structure of this formula, so none was compared.", "r²SCAN can give a metal moments that are too large, or that the real one lacks, and can choose the wrong order."], "structure": {"cell": {"a": 3.743, "c": 4.088}, "sites": [["V", "2e", 0, 0.5, 0.5], ["Pt", "1a", 0, 0, 0], ["Ge", "1c", 0.5, 0.5, 0]], "relaxed_in": "r²SCAN", "before_relaxation": {"source": "a calculated one from the Alexandria database", "space_group": "P4/mmm", "cell": {"a": 3.727, "c": 4.091}, "sites": [["V", "2e", 0, 0.5, 0.5], ["Pt", "1a", 0, 0, 0], ["Ge", "1c", 0.5, 0.5, 0]]}}, "values": {"formation_energy_eV_per_atom": -0.5, "energy_above_hull_meV_per_atom": 34, "cohesive_energy_eV_per_atom": 5.23, "band_gap_eV": 0.0, "states_at_fermi_level_per_eV_per_atom": 0.48, "unenhanced_sommerfeld_coefficient_mJ_per_K2_per_mol_of_atoms": 1.13, "density_g_per_cm3": 10.71, "volume_Å3_per_atom": 14.32, "magnetic_order": "antiferromagnetic", "kind_of_order_is_decided_in_this_method": true, "net_moment_μB_per_formula_unit": 0.0, "formation_energy_with_spin_orbit_eV_per_atom": -0.494, "band_gap_with_spin_orbit_eV": 0.0, "states_at_fermi_level_with_spin_orbit_per_eV_per_atom": 0.47, "dimensions_of_bonding": 3, "is_polar": false, "nearest_neighbours_Å": {"Pt–Ge": 2.65, "V–V": 2.65}, "neighbours": {"V": "4 V at 2.65 Å, 4 Pt at 2.77 Å and 4 Ge at 2.77 Å [cuboctahedron]", "Pt": "4 Ge at 2.65 Å and 8 V at 2.77 Å [cuboctahedron]", "Ge": "4 Pt at 2.65 Å and 8 V at 2.77 Å [cuboctahedron]"}, "shortest_distances_of_other_pairs_Å": {"Pt–Pt": 3.74, "Ge–Ge": 3.74}, "lowest_mixture_of_other_formulas": [{"formula": "V5Ge3", "space_group": "I4/mcm", "share_of_atoms": 0.4, "formation_energy_eV_per_atom": -0.422, "structure_is_from": "the Materials Project"}, {"formula": "VPt", "space_group": "Pmma", "share_of_atoms": 0.3, "formation_energy_eV_per_atom": -0.678, "structure_is_from": "the Materials Project"}, {"formula": "VPtGe", "space_group": "Pnma", "share_of_atoms": 0.3, "formation_energy_eV_per_atom": -0.539, "structure_is_by_analogy": true}], "energy_above_that_mixture_meV_per_atom": 34}, "notes_on_the_results": {"notes": ["The values with spin–orbit coupling rest on a further run, with no atom moved and the spins started along c. All the others leave it out. The coupling's change in the states at the Fermi level is only rough, above all near a band's edge, since its tetrahedra aren't corrected for the bands' curvature.", "The hull is built from a list of measured and predicted phases of these elements, in the same method. Most of those were relaxed by a learned potential and then loosely by DFT, which in a few left the potential's cell as it was. Where a further search of such a phase's structure and magnetic order ended lower and lowers the hull, that result counts."]}, "run_times": {"relaxation_and_ground_state": ["The learned potential PET-OMat, first guess at the structure, which DFT may not use (4 atoms): 11 s on 4 vCPUs (AMD EPYC).", "r²SCAN single point, 10 runs: from 6 s (4 atoms, 150 k-points, spin-polarised) to 32 s (8 atoms, 384 k-points, spin-polarised, light settings) on 4 vCPUs (Intel Xeon), summing to 2.8 min.", "r²SCAN relaxation, 4 runs (4 atoms, spin-polarised, 5 steps): from 15 s (640 k-points) to 19 s (600 k-points) on 4 vCPUs (Intel Xeon), summing to 65 s.", "r²SCAN relaxation, 3 runs (4 atoms): from 9 s (686 k-points, spin-polarised, 6 steps) to 24 s (3,600 k-points, spin-polarised, 5 steps) on 16 vCPUs (AMD EPYC), summing to 43 s.", "r²SCAN single point with band energies (4 atoms, 3,600 k-points, bands at 585 k-points, spin-polarised): 16 s on 16 vCPUs (AMD EPYC).", "r²SCAN single point with density of states (4 atoms, 2,662 k-points, spin-polarised): 11 s on 16 vCPUs (AMD EPYC).", "r²SCAN+SOC single point with density of states (4 atoms, 2,662 k-points): 21 s on 16 vCPUs (AMD EPYC).", "Together these used 40 vCPU-minutes."]}}